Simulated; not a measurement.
{"material": "amorphous C₅₁H₄₉ at 2.168 g/cm³", "family": "covalent amorphous films", "design": {"base": "C", "second": "H", "second_percent": 49, "third": null, "third_percent": 0, "fourth": null, "fourth_percent": 0, "packing": 96}, "nominal_atomic_percent": {"C": 51.0, "H": 49.0}, "method": "One cell of this glass, which learned potentials quenched from the melt and DFT then relaxed. One cell's values scatter about the glass's. Springs hindered gas molecules from forming while it was hot, and where there is Si they also hinder any O from bonding to C or H. The density is an input. So fast a quench leaves far more dangling bonds than a real film has, and the composition may really crystallise or unmix. VASP then calculated the cells in r²SCAN+rVV10 at one k-point, without spin. A cell counts as relaxed if no force is over 0.15 eV/Å. A learned potential proposes how the ions follow a strain or a field, and directions in which it slides are pinned. That can leave one cell's modulus a fifth too high. The moduli are Voigt's averages, an upper bound. Neighbours are counted within 0.4 Å of the sum of their covalent radii but not across four-membered rings, and their means are over the atoms other than hydrogen. The mean bond length averages each kind of bond's median, and leaves out bonds to hydrogen. The formation energy is from the elements' crystals and molecules, whose runs had their own cutoff and k-meshes, with no correction. The electrons' responses are plain r²SCAN's. The spectrum is of independent electrons on a finer mesh, with the empty bands raised by HSE06's shift. The index is at 633 nm, from ε∞ in a finite field, with that spectrum's dispersion. A defect's absorption can pull a cell's index below √ε∞.", "check_against_measurements": {"summary": "Against measurements on deposited films, at their measured densities, this method's mean error, and its root-mean-square error in a change, were: Young's modulus 15% high and 31% (9 cases, and 4 with no value); index 31% high and 76% (10 cases, and 7 with no value); dielectric constant κ 4% low and 23% (13 cases, and 1 with no value). Over amorphous materials of all sorts, they were 1% high and 2% for 50 bond lengths, and 1% high and 13% for 53 coordination numbers. The index did no better than predicting no change. No formation energy or thermal conductivity was compared.", "properties": {"Young's modulus": {"bar": "missed, with an error in a change of 31%, against a bar of 22% and 143% for predicting no change", "least_change_taken_as_resolved": "37%"}, "dielectric constant κ": {"bar": "missed, with an error in a change of 23%, against a bar of 15% and 40% for predicting no change", "least_change_taken_as_resolved": "27%"}, "mean bond length": {"bar": "missed, with an error in a change of 2.7% among films, against a bar of 2% and 22% for predicting no change", "least_change_taken_as_resolved": "4%"}, "mean coordination number": {"bar": "missed, with an error in a change of 13% (15% among films), against a bar of 10% and 69% for predicting no change", "least_change_taken_as_resolved": "17%"}}, "failed": {"refractive index": "an error in a change of 76%, against a bar of 3.5% and 18% for predicting no change"}}, "atoms_in_the_cell": {"C": 77, "H": 74}, "density_g_per_cm3": 2.168, "youngs_modulus_gpa": 247.796, "mean_coordination": 3.766, "mean_bond_length_angstrom": 1.5, "formation_energy_ev_per_atom": 0.156, "pressure_gpa": 22.869, "static_dielectric_constant": 4.919, "refractive_index": 2.284, "bulk_modulus_gpa": 194.717, "shear_modulus_gpa": 96.201, "electronic_dielectric_constant": 4.762, "hse06_gap_between_levels_at_gamma_ev": 2.803, "failures": [], "structure_from_the_learned_potential": {"cubic_cell_side_angstrom": 9.148, "positions_angstrom": {"C": [[4.43, 3.89, 3.571], [7.561, 3.226, 4.007], [6.313, 2.785, 1.242], [0.742, 0.221, 6.734], [7.463, 1.864, 0.838], [6.269, 1.171, 4.122], [8.374, 8.854, 4.658], [7.042, 0.615, 0.066], [5.181, 3.311, 4.787], [5.632, 0.596, 8.718], [5.205, 7.463, 6.315], [9.077, 2.25, 8.059], [4.287, 5.184, 6.127], [0.295, 6.284, 1.432], [7.11, 6.084, 0.719], [1.871, 0.474, 0.514], [8.471, 3.529, 7.615], [2.116, 2.165, 6.324], [6.376, 0.915, 2.652], [1.132, 0.48, 2.958], [7.734, 1.406, 2.239], [8.689, 6.477, 7.016], [4.63, 1.148, 0.576], [3.098, 7.639, 0.956], [4.429, 2.286, 5.609], [2.048, 6.605, 6.896], [0.489, 8.404, 2.736], [1.671, 2.127, 4.843], [5.782, 6.856, 7.543], [0.745, 2.509, 1.288], [7.275, 0.48, 5.165], [1.707, 8.184, 0.632], [1.64, 1.27, 1.756], [3.117, 4.269, 6.02], [8.163, 4.4, 4.564], [2.794, 7.134, 5.72], [5.314, 3.37, 8.145], [1.386, 5.448, 2.053], [4.183, 6.601, 5.633], [4.957, 6.548, 8.77], [7.831, 1.496, 6.128], [8.458, 8.086, 3.472], [6.164, 7.052, 3.275], [0.746, 6.047, 4.921], [8.699, 1.027, 7.278], [3.609, 7.195, 8.758], [2.082, 0.85, 7.069], [0.584, 9.062, 5.253], [5.816, 6.851, 0.824], [7.569, 7.194, 2.881], [0.559, 7.767, 1.452], [3.417, 2.887, 6.524], [8.009, 6.131, 1.941], [0.251, 3.171, 2.476], [8.675, 2.513, 0.334], [3.591, 1.849, 8.816], [2.282, 5.06, 8.793], [5.522, 4.538, 5.563], [2.411, 1.063, 8.549], [0.938, 4.35, 3.03], [8.342, 3.995, 9.044], [2.577, 6.338, 8.102], [0.797, 5.96, 6.427], [6.383, 2.636, 4.311], [8.321, 2.562, 3.001], [3.882, 7.675, 2.069], [7.018, 4.73, 0.051], [2.49, 4.943, 1.124], [1.124, 0.893, 4.285], [7.984, 0.097, 8.184], [2.081, 6.566, 4.52], [5.823, 3.813, 0.334], [5.356, 1.781, 1.774], [5.121, 6.79, 2.139], [3.71, 8.623, 3.186], [0.215, 4.872, 4.202], [3.991, 2.784, 7.934]], "H": [[9.138, 6.793, 4.706], [1.505, 7.805, 8.79], [4.739, 5.494, 8.809], [4.093, 0.307, 0.968], [3.648, 3.256, 3.177], [6.061, 7.53, 5.656], [1.114, 8.154, 5.072], [5.141, 1.692, 6.171], [0.726, 8.404, 7.218], [7.938, 5.709, 7.03], [0.002, 4.605, 0.223], [1.336, 4.655, 8.47], [4.408, 6.589, 4.575], [1.923, 6.138, 2.659], [2.321, 4.602, 6.627], [2.711, 5.793, 4.107], [7.716, 4.894, 5.394], [7.464, 8.552, 7.548], [8.842, 6.807, 8.03], [7.874, 5.179, 2.46], [5.359, 8.731, 8.498], [8.75, 8.676, 8.679], [1.981, 7.304, 3.743], [5.394, 4.24, 7.557], [2.558, 1.796, 2.05], [6.98, 2.027, 6.519], [0.283, 6.083, 0.37], [5.986, 5.225, 4.878], [2.862, 8.213, 5.649], [2.459, 2.457, 4.173], [7.662, 6.685, 0.006], [3.002, 4.333, 8.39], [5.302, 0.834, 4.43], [9.008, 4.064, 6.864], [2.71, 4.179, 5.028], [2.695, 8.765, 3.483], [6.295, 4.306, 6.276], [8.291, 7.3, 6.43], [1.468, 3.081, 0.736], [1.917, 3.994, 3.368], [0.922, 2.912, 4.778], [8.427, 0.594, 2.185], [6.598, 9.032, 5.77], [0.994, 2.381, 8.138], [6.094, 7.885, 0.741], [8.816, 8.147, 0.939], [0.871, 4.929, 6.708], [3.391, 5.476, 1.377], [2.899, 0.248, 6.672], [6.249, 5.961, 7.177], [3.982, 4.844, 3.805], [5.89, 7.876, 3.908], [6.063, 2.704, 7.729], [1.388, 2.821, 6.756], [5.141, 4.071, 2.78], [6.125, 6.169, 3.902], [4.776, 5.775, 2.305], [6.85, 5.008, 8.174], [4.376, 5.3, 7.189], [5.564, 1.081, 7.756], [5.031, 4.338, 0.865], [4.601, 2.183, 2.417], [6.269, 9.015, 2.423], [3.64, 8.121, 8.174], [2.743, 3.911, 1.35], [3.924, 1.581, 4.953], [6.609, 7.449, 7.871], [8.421, 2.215, 5.58], [7.481, 3.42, 7.22], [4.02, 0.469, 2.886], [6.722, 3.377, 2.052], [4.83, 8.481, 6.453], [7.098, 8.987, 0.827], [4.275, 8.367, 4.064]]}}, "structure_relaxed_by_dft": {"cubic_cell_side_angstrom": 9.148, "positions_angstrom": {"C": [[4.401, 3.893, 3.576], [7.554, 3.248, 4.0], [6.307, 2.809, 1.244], [0.767, 0.17, 6.792], [7.447, 1.871, 0.84], [6.301, 1.177, 4.14], [8.581, 9.137, 4.533], [7.013, 0.614, 0.075], [5.174, 3.308, 4.781], [5.585, 0.59, 8.765], [5.244, 7.462, 6.326], [9.068, 2.225, 8.069], [4.286, 5.182, 6.111], [0.294, 6.266, 1.409], [7.12, 6.099, 0.748], [1.875, 0.486, 0.508], [8.463, 3.51, 7.622], [2.072, 2.14, 6.323], [6.358, 0.937, 2.657], [1.14, 0.41, 2.911], [7.725, 1.416, 2.237], [8.662, 6.481, 6.969], [4.599, 1.199, 0.605], [3.097, 7.651, 0.952], [4.403, 2.276, 5.589], [2.047, 6.616, 6.901], [0.548, 8.369, 2.651], [1.519, 2.079, 4.861], [5.799, 6.838, 7.56], [0.75, 2.487, 1.298], [7.364, 0.539, 5.11], [1.701, 8.195, 0.572], [1.675, 1.256, 1.772], [3.102, 4.268, 5.997], [8.166, 4.428, 4.544], [2.819, 7.146, 5.731], [5.327, 3.361, 8.13], [1.389, 5.437, 2.046], [4.206, 6.612, 5.642], [4.966, 6.544, 8.792], [7.817, 1.497, 6.163], [8.528, 8.129, 3.432], [6.177, 7.115, 3.303], [0.779, 6.038, 4.905], [8.704, 0.993, 7.287], [3.621, 7.185, 8.762], [2.101, 0.829, 7.089], [0.66, 8.93, 5.346], [5.816, 6.851, 0.851], [7.61, 7.252, 2.922], [0.554, 7.742, 1.362], [3.386, 2.883, 6.496], [8.017, 6.151, 1.963], [0.263, 3.161, 2.486], [8.672, 2.507, 0.341], [3.562, 1.919, 8.836], [2.296, 5.054, 8.793], [5.525, 4.543, 5.544], [2.429, 1.069, 8.56], [0.96, 4.337, 3.03], [8.361, 3.983, 9.055], [2.582, 6.329, 8.099], [0.793, 5.963, 6.413], [6.38, 2.65, 4.308], [8.324, 2.568, 3.005], [3.866, 7.718, 2.079], [7.04, 4.742, 0.065], [2.504, 4.937, 1.123], [0.836, 0.837, 4.304], [7.894, 0.075, 8.134], [2.129, 6.55, 4.517], [5.826, 3.831, 0.326], [5.346, 1.823, 1.794], [5.122, 6.836, 2.175], [3.709, 8.676, 3.207], [0.234, 4.868, 4.194], [3.977, 2.805, 7.916]], "H": [[0.046, 6.796, 4.658], [1.543, 7.836, 8.715], [4.756, 5.49, 8.814], [4.043, 0.378, 1.01], [3.577, 3.279, 3.228], [6.109, 7.498, 5.668], [1.127, 8.019, 5.13], [5.098, 1.656, 6.151], [0.75, 8.374, 7.32], [7.919, 5.7, 6.923], [0.04, 4.571, 0.224], [1.372, 4.604, 8.457], [4.431, 6.629, 4.581], [1.907, 6.149, 2.647], [2.327, 4.631, 6.618], [2.75, 5.763, 4.122], [7.703, 4.949, 5.351], [7.266, 8.68, 7.444], [8.775, 6.761, 8.006], [7.869, 5.218, 2.5], [5.308, 8.714, 8.597], [8.569, 8.5, 8.56], [2.05, 7.297, 3.743], [5.46, 4.202, 7.509], [2.59, 1.787, 2.085], [6.927, 1.927, 6.606], [0.254, 6.024, 0.357], [5.981, 5.215, 4.837], [2.874, 8.22, 5.622], [2.342, 2.23, 4.16], [7.657, 6.708, 0.028], [3.057, 4.362, 8.388], [5.361, 0.8, 4.494], [8.993, 4.039, 6.855], [2.672, 4.17, 5.013], [2.693, 8.867, 3.51], [6.312, 4.324, 6.25], [8.287, 7.331, 6.406], [1.476, 3.059, 0.743], [1.939, 3.992, 3.386], [0.892, 2.952, 4.777], [8.418, 0.607, 2.17], [6.846, 8.876, 5.611], [0.979, 2.36, 8.141], [6.104, 7.886, 0.771], [8.809, 8.134, 0.862], [0.845, 4.926, 6.687], [3.408, 5.481, 1.363], [2.922, 0.247, 6.661], [6.206, 5.917, 7.189], [3.992, 4.861, 3.821], [5.887, 7.938, 3.936], [6.054, 2.637, 7.772], [1.363, 2.805, 6.777], [5.093, 4.055, 2.761], [6.157, 6.228, 3.928], [4.748, 5.834, 2.38], [6.902, 5.041, 8.191], [4.364, 5.271, 7.178], [5.504, 1.025, 7.775], [5.038, 4.368, 0.853], [4.596, 2.24, 2.435], [6.232, 9.045, 2.404], [3.648, 8.121, 8.189], [2.773, 3.904, 1.352], [3.895, 1.594, 4.907], [6.66, 7.388, 7.876], [8.338, 2.31, 5.684], [7.466, 3.404, 7.24], [4.097, 0.495, 2.908], [6.712, 3.407, 2.054], [4.896, 8.493, 6.449], [7.105, 8.989, 0.835], [4.256, 8.382, 4.089]]}}, "run_times": ["melt and quenches on learned NEPs in LAMMPS, and an anneal on PET-MAD-S 1.6, 6 runs (151 atoms): 8,264 to 8,453 s each on 4 vCPUs (AMD EPYC).", "r²SCAN+rVV10 relaxation in VASP, 6 runs (151 atoms): 487 to 1,655 s each on 16 vCPUs (AMD EPYC, Intel Xeon).", "r²SCAN response to a field in VASP, 4 runs (151 atoms): 663 to 1,059 s each on 16 vCPUs (AMD EPYC, Intel Xeon).", "r²SCAN+rVV10 force constants in VASP, 4 runs (151 atoms): 645 to 935 s each on 16 vCPUs (AMD EPYC, Intel Xeon).", "r²SCAN+rVV10 elastic constants in VASP, 6 runs (151 atoms): 894 to 2,228 s each on 16 vCPUs (AMD EPYC, Intel Xeon).", "HSE06 levels in VASP, 4 runs (151 atoms): 72 to 399 s each on 16 vCPUs (AMD EPYC, Intel Xeon).", "r²SCAN optical spectrum in VASP, 4 runs (151 atoms): 222 to 344 s each on 16 vCPUs (AMD EPYC, Intel Xeon)."]}